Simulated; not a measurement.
{"formula": "AgCuPSe4", "space_group": "I-4", "property": "lattice thermal conductivity", "of": {"temperature_K": 300}, "method": {"name": "the phonons' Boltzmann equation with three-phonon, four-phonon and isotope scattering but none by electrons, and wave-like tunnelling between branches, on forces from r²SCAN+rVV10", "program": "The DFT code, phono3py 4.13 and FourPhonon 1.3, with our own scripts for the force constants", "known_error": "In our test on six metals, against the lattice's part in published calculations that have the electrons' scattering, three came within 15% and three were about 2 to 4 times too high, and four carbides and nitrides that we checked for their high values were 4 to 9 times too high."}, "notes": ["Ag and Cu are ordered here on sites with like surroundings, over which a real sample may mix them at random. The conductivity is the ordered model's. Scattering by disorder is left out, so the disordered alloy's may be several times lower, above all where it mixes unlike masses.", "The conductivity is a mean over directions, for the perfect lattice as it is at 0 K, whether or not that survives to this temperature.", "The force constants were fitted to the forces in 206 randomly displaced supercells, without the long-range forces of Born charges, which need a gap.", "The strongest bonds set the cubic forces' share, which says little of a loosely held atom.", "The carriers' medians are weighted by the heat that each mode carries, and that of the free path needn't be the product of the other two. These medians follow whichever modes still carry the heat, so more scattering can raise them.", "Branches are counted from the lowest at each wavevector.", "The phonons' mesh has 1,694 wavevectors, and a listed mode's share of the heat is that of all its equivalent wavevectors together. The modes nearest Γ also stand for the longer waves that the mesh misses, so their shares, and those of the lowest frequencies, depend on the mesh. The four-phonon rates are sampled at random, so the lifetime and share of a mode that is scattered mostly that way can be far off.", "Tunnelling between branches is in the conductivity, and is left out of the shares of the heat and of the medians.", "The heat capacity and the diffusivity too are the vibrations' alone.", "The supercells' electrons are smeared by 0.2 eV, which weakens any anomaly that comes from the Fermi surface.", "Wavevectors q are in the reciprocal axes of the conventional cell."], "caution": "Some of these results are doubtful; see the notes after them.", "structure": {"cell": {"a": 6.094, "c": 9.164}, "sites": [["Ag", "2a", 0, 0, 0], ["Cu", "2b", 0, 0, 0.5], ["P", "2c", 0, 0.5, 0.25], ["Se", "8g", 0.2092, 0.2585, 0.3672]], "relaxed_in": "r²SCAN+rVV10", "starting_structure": "a calculated one from the Alexandria database"}, "values": {"conductivity_W_per_m_K": 0.83, "conductivity_by_axis_W_per_m_K": {"a": 0.83, "b": 0.83, "c": 0.81}, "isotopically_pure_conductivity_W_per_m_K": 0.83, "conductivity_in_100_nm_grains_W_per_m_K": 0.68, "conductivity_by_axis_within_one_100_nm_grain_W_per_m_K": {"a": 0.71, "b": 0.71, "c": 0.62}, "frequency_below_which_heat_is_carried_in_100_nm_grains_cm-1": {"50%": 29, "90%": 95}, "percent_of_heat_by_the_lowest_three_branches_in_100_nm_grains": 69, "lattice_thermal_diffusivity_mm2_per_s": 0.52, "isochoric_heat_capacity_MJ_per_m3_K": 1.59, "heat_carriers": {"median_free_path_nm": 11, "median_speed_km_per_s": 1.5, "median_lifetime_ps": 7.1, "percent_of_heat_capacity_that_carries_half_the_heat": 1.1}, "frequency_below_which_heat_is_carried_cm-1": {"50%": 25, "90%": 85}, "percent_of_heat_by_frequency_cm-1": {"0 to 20": 37, "20 to 40": 35, "40 to 60": 9, "60 to 80": 7, "80 to 100": 4, "100 to 120": 1, "120 to 140": 2, "over 140": 4}, "percent_of_heat_by_branch": {"1": 21, "2": 30, "3": 24, "4": 3, "5": 3, "6": 7, "7 to 21": 12}, "modes_that_carry_the_most_heat": [{"branch": 3, "at": "q = (0, 0, 1/7)", "equivalent_wavevectors": 2, "frequency_cm-1": 15, "speed_km_per_s": 2.9, "lifetime_ps": 72, "percent_of_heat": 4.8}, {"branch": 3, "at": "q = (1/11, 0, 0)", "equivalent_wavevectors": 4, "frequency_cm-1": 14, "speed_km_per_s": 2.8, "lifetime_ps": 33, "percent_of_heat": 3.9}, {"branch": 3, "at": "q = (1/11, 0, 1/7)", "equivalent_wavevectors": 8, "frequency_cm-1": 22, "speed_km_per_s": 2.8, "lifetime_ps": 18, "percent_of_heat": 3.8}, {"branch": 2, "at": "q = (1/11, 0, 1/7)", "equivalent_wavevectors": 8, "frequency_cm-1": 11, "speed_km_per_s": 1.7, "lifetime_ps": 44, "percent_of_heat": 3.2}, {"branch": 2, "at": "q = (1/11, 0, 0)", "equivalent_wavevectors": 4, "frequency_cm-1": 7, "speed_km_per_s": 1.5, "lifetime_ps": 71, "percent_of_heat": 2.3}, {"branch": 3, "at": "q = (1/11, 1/11, 1/7)", "equivalent_wavevectors": 8, "frequency_cm-1": 26, "speed_km_per_s": 2.6, "lifetime_ps": 14, "percent_of_heat": 2.3}, {"branch": 1, "at": "q = (1/11, 0, 0)", "equivalent_wavevectors": 4, "frequency_cm-1": 7, "speed_km_per_s": 1.9, "lifetime_ps": 35, "percent_of_heat": 1.9}, {"branch": 3, "at": "q = (1/11, 1/11, 0)", "equivalent_wavevectors": 4, "frequency_cm-1": 21, "speed_km_per_s": 2.7, "lifetime_ps": 19, "percent_of_heat": 1.8}], "heat_capacity_weighted_anharmonic_linewidth_percent_of_frequency": 4.9, "cubic_forces_at_classical_thermal_displacements_percent_of_harmonic": 23, "four_phonon_percent_of_heat_carrying_phonons_scattering": 27, "tunnelling_percent_of_conductivity": 15}, "ground_state": {"method": "r²SCAN+rVV10", "program": "dft", "energy_above_hull_meV_per_atom": 45, "magnetic_order": "none"}, "notes_on_the_results": {"notes": ["In r²SCAN+rVV10 the crystal has no gap, or one of under 0.1 eV. Heat that electrons carry, which is most of a good metal's, is left out, and so is their scattering of phonons. In our test, InAs, InSb and black phosphorus, whose calculated gaps are under 0.1 eV, came within 13% of their measured conductivities. Cu, TiC and θ-TaN came within 15% of the lattice's part in published calculations that have that scattering, but W was 4 times as high. Al was about 2 to 3.5 times as high as published even without it. TiN, HfN, TaC and NbC, which were checked for their high values, were 4 to 9 times as high as published lattice parts.", "The conductivity would be 36% higher without four-phonon scattering, and 1% lower in the relaxation-time approximation.", "Our own correction for the longest sound waves, which phono3py's mesh samples poorly, gives 10% of the conductivity.", "The grains' walls are taken to scatter every phonon. The conductivity in grains includes 0.12 W/(m K) of tunnelling, which was calculated again with the walls' scattering added to the modes' widths. The values by axis within one grain include tunnelling.", "Tunnelling isn't calculated again for the mean values without four-phonon scattering and with one isotope of each element, but is held at 0.12 W/(m K).", "By the fitted force constants, the lowest optical mode at Γ is 46 cm⁻¹, with 71% of its kinetic energy on Se and 21% on Ag; and the lowest mode of the waves that double the cell, at q = (1/2, 0, 1/2), is 20 cm⁻¹, with 43% of its kinetic energy on Se, 41% on Ag and 11% on Cu. Under 40 cm⁻¹ the fit can be off by tens of cm⁻¹, and can hide a weak instability. A mode can be low because its atoms are heavy, so these shares needn't show which atom is held most loosely.", "At 300 K its phonons are strongly damped. Heat then also shifts their frequencies, which is left out, and can change the value by a third or more.", "A separate calculation of its harmonic spectrum, by frozen waves, found no imaginary mode at its own wavevectors."]}, "run_times": {"this_property": ["Drawing of randomly displaced supercells: 2 s on 4 vCPUs (AMD EPYC).", "r²SCAN+rVV10 single point, 210 runs: from 10 s (21 atoms, 32 k-points) to 61 s (35 atoms, 72 k-points) on 16 vCPUs, summing to 74 min.", "phono3py and FourPhonon, phonon Boltzmann transport with three-phonon scattering and randomly sampled four-phonon processes, after a fit of force constants to given forces (7 atoms, 1,694 three-phonon q-points): 3.5 min on 16 vCPUs (AMD EPYC).", "Together these used 21 vCPU-hours."]}}